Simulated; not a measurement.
{"formula": "TiNiPt2", "space_group": "P4/mmm", "property": "orbital make-up of the electronic states", "method": {"name": "r²SCAN, with Löwdin's projections of the states", "program": "our DFT code", "known_error": "In our tests on 61 crystals, our DFT code and VASP agreed within 0.05 eV on a centre and 1 point on a share nine times in ten, but another choice of orbitals often changes a share by 10 to 60% of itself, and typically moves a centre by 0.1 eV, or by 0.3 for an early metal's d and 0.7 for a metal's p."}, "notes": ["Our DFT code projects the states on free atoms' orbitals, made orthogonal by Löwdin's method, and our own script averages over energy, so counts and shares are approximate.", "A shell's centre is the mean energy of the middle 80% of its filled states, over all its element's atoms, and its marks are the means around their 10% and 90% points. Its count includes its share of the bonds, so a formally empty shell has one too.", "Energies are from the Fermi level, and states are counted down to −12 eV, or −17 for Ti 3d. A shell may have gaps between its marks, so its centre is a mean and needn't be a level. Weight in a distant band can pull a mark far out, and the centre too.", "Densities of states are of both spins, and are converged to about 5%, except beside narrow peaks and in dips. Those at the Fermi level are averaged over about 0.1 eV, so beside a steep edge they take in its tail.", "The rest of the states lies in shells that aren't named, such as most elements' outer s, or in no orbital, as between the atoms. Most metals' empty p shells aren't projected on, so their neighbours' counts and shares take in part of that weight.", "These states are calculated without spin–orbit coupling, which would split Pt 5d."], "structure": {"cell": {"a": 3.864, "c": 3.726}, "sites": [["Ti", "1a", 0, 0, 0], ["Ni", "1c", 0.5, 0.5, 0], ["Pt", "2e", 0, 0.5, 0.5]], "relaxed_in": "r²SCAN", "starting_structure": "a calculated one from the Alexandria database"}, "values": {"filled_shells": {"Ti 3d": {"electrons_per_atom": 2.8, "centre_eV": -3.49, "lower_mark_eV": -6.3, "upper_mark_eV": -1.3}, "Ni 3d": {"electrons_per_atom": 8.9, "centre_eV": -2.04, "lower_mark_eV": -4.2, "upper_mark_eV": -0.9}, "Pt 5d": {"electrons_per_atom": 8.9, "centre_eV": -4.49, "lower_mark_eV": -6.5, "upper_mark_eV": -1.9}}, "states_at_the_fermi_level_per_eV_per_atom": 0.15, "mean_states_per_eV_per_atom_in_ranges_from_the_fermi_level": {"−1.5 to 0 eV": 0.7, "−0.3 to 0 eV": 0.11, "0 to 0.3 eV": 0.52, "0 to 1.5 eV": 1.39}, "shares_at_the_fermi_level_percent": {"Ti 3d": 46, "Ni 3d": 18, "Pt 5d": 18, "the rest": 18}, "states_at_the_fermi_level_per_eV_per_atom_of_its_element": {"Ti 3d": 0.27, "Ni 3d": 0.11, "Pt 5d": 0.052}}, "ground_state": {"method": "r²SCAN", "program": "our DFT code", "energy_above_hull_meV_per_atom": 0, "magnetic_order": "none"}, "notes_on_the_results": {"notes": ["Within 1.5 eV of the Fermi level the density of states, per eV and atom and averaged over about 0.1 eV, is highest (2.07) at +1.00 eV. It stays above half of that from +0.23 to +1.33 eV. Within 1.5 eV of the Fermi level it is lowest (0.11) at −0.15 eV."]}, "run_times": {"this_property": ["Our DFT code, r²SCAN single point with density of states (4 atoms, 810 k-points, 5,202-point k-mesh for the density of states): 25 s on 4 vCPUs (AMD EPYC)."]}}